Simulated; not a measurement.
{"formula": "Rb2SnI2Cl2", "space_group": "I4/mmm", "property": "band gap", "method": {"name": "HSE06, without phonons or spin–orbit coupling, but for the values that name the coupling", "program": "dft", "known_error": "In our tests on 31 oxides and halides of Zn, Cd, Ga, In, Ge, Sn or Sb, HSE06's gap was nearly always narrower than the measured one, by 0.55 eV on average."}, "notes": ["The change that spin–orbit coupling makes to the gap is from HSE06 made self-consistent with it.", "If this is a halide perovskite, its gap with the coupling is far too narrow: in our tests by 0.5 eV with germanium, and in static cubic cells by 1.1 to 2.1 with tin and 1.5 with lead.", "Coordinates of k are in the reciprocal axes of the conventional cell."], "structure": {"cell": {"a": 5.48, "c": 18.259}, "sites": [["Rb", "4e", 0, 0, 0.3716], ["Sn", "2a", 0, 0, 0], ["I", "4e", 0, 0, 0.1721], ["Cl", "4c", 0, 0.5, 0]], "relaxed_in": "r²SCAN+rVV10", "starting_structure": "a calculated one, made by putting other elements into a structure from the Materials Project or the Crystallography Open Database and relaxing it with the learned potential PET-OMat"}, "values": {"band_gap_eV": 1.9, "gap_type": "direct", "valence_top_at": "zone-boundary point k = (0.5, 0.5, 0)", "conduction_bottom_at": "zone-boundary point k = (0.5, 0.5, 0)", "least_direct_gap_eV": 1.9, "band_gap_with_spin_orbit_eV": 1.72, "least_direct_gap_with_spin_orbit_eV": 1.72}, "ground_state": {"method": "r²SCAN+rVV10", "program": "dft", "energy_above_hull_meV_per_atom": 32, "band_gap_eV": 1.55, "band_gap_with_spin_orbit_eV": 1.38, "magnetic_order": "none"}, "run_times": {"this_property": ["HSE06 single point with band energies, 2 runs (7 atoms): 11 s (3×3×3 k-mesh, bands at 1 k-point) and 14 s (75 k-points, bands at 2 k-points) on 16 vCPUs (Intel Xeon).", "HSE06+SOC single point with band energies (7 atoms, 3×3×3 k-mesh, bands at 1 k-point): 67 s on 16 vCPUs (Intel Xeon).", "Together these used 25 vCPU-minutes."]}}